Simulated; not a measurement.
{"formula": "LaY2Mg3RhIr2", "space_group": "Amm2", "property": "orbital make-up of the electronic states", "method": {"name": "r²SCAN, with Löwdin's projections of the states", "program": "our DFT code", "known_error": "In our tests on 61 crystals, our DFT code and VASP agreed within 0.05 eV on a centre and 1 point on a share nine times in ten, but another choice of orbitals often changes a share by 10 to 60% of itself, and typically moves a centre by 0.1 eV, or by 0.3 for an early metal's d and 0.7 for a metal's p."}, "notes": ["Our DFT code projects the states on free atoms' orbitals, made orthogonal by Löwdin's method, and our own script averages over energy, so counts and shares are approximate.", "A shell's centre is the mean energy of the middle 80% of its filled states, over all its element's atoms, and its marks are the means around their 10% and 90% points. Its count includes its share of the bonds, so a formally empty shell has one too.", "Energies are from the Fermi level, and states are counted down to −12 eV, or −17 for La 5d and Y 4d. A shell may have gaps between its marks, so its centre is a mean and needn't be a level. Weight in a distant band can pull a mark far out, and the centre too.", "Densities of states are of both spins, and are converged to about 5%, except beside narrow peaks and in dips. Those at the Fermi level are averaged over about 0.1 eV, so beside a steep edge they take in its tail.", "The rest of the states lies in shells that aren't named, such as most elements' outer s, or in no orbital, as between the atoms. Most metals' empty p shells aren't projected on, so their neighbours' counts and shares take in part of that weight.", "The d shells of La and Y are wide enough to take in part of the neighbours' states, so their weight in the filled states and at the Fermi level can be too high.", "The f shell of La is empty in the free atom, so its count is mixed in from other states, and its weight in the filled states and at the Fermi level depends much on the projection.", "These states are calculated without spin–orbit coupling, which would split Ir 5d."], "structure": {"cell": {"a": 4.088, "b": 12.667, "c": 7.343}, "sites": [["La", "2a", 0, 0, 0], ["Y", "4d", 0, 0.2063, 0.3755], ["Mg", "2b", 0.5, 0, 0.3458], ["Mg", "4e", 0.5, 0.1233, 0.6988], ["Rh", "2a", 0, 0, 0.5775], ["Ir", "4e", 0.5, 0.1698, 0.0799]], "relaxed_in": "r²SCAN", "starting_structure": "a calculated one from the Open Quantum Materials Database"}, "values": {"filled_shells": {"La 5d": {"electrons_per_atom": 2.5, "centre_eV": -2.59, "lower_mark_eV": -4.2, "upper_mark_eV": -0.6}, "La 4f": {"electrons_per_atom": 0.2, "centre_eV": -1.91, "lower_mark_eV": -3.1, "upper_mark_eV": -0.4}, "Y 4d": {"electrons_per_atom": 2.1, "centre_eV": -2.5, "lower_mark_eV": -4.1, "upper_mark_eV": -0.5}, "Rh 4d": {"electrons_per_atom": 8.8, "centre_eV": -2.24, "lower_mark_eV": -3.2, "upper_mark_eV": -1.5}, "Ir 5d": {"electrons_per_atom": 8.3, "centre_eV": -2.43, "lower_mark_eV": -3.3, "upper_mark_eV": -1.6}}, "states_at_the_fermi_level_per_eV_per_atom": 0.54, "mean_states_per_eV_per_atom_in_ranges_from_the_fermi_level": {"−1.5 to 0 eV": 0.42, "−0.3 to 0 eV": 0.4, "0 to 0.3 eV": 0.58, "0 to 1.5 eV": 0.71}, "shares_at_the_fermi_level_percent": {"Y 4d": 29, "La 5d": 17, "Ir 5d": 13, "Rh 4d": 5, "La 4f": 2, "the rest": 34}, "states_at_the_fermi_level_per_eV_per_atom_of_its_element": {"La 5d": 0.8, "La 4f": 0.095, "Y 4d": 0.7, "Rh 4d": 0.24, "Ir 5d": 0.32}}, "ground_state": {"method": "r²SCAN", "program": "our DFT code", "energy_above_hull_meV_per_atom": 13, "magnetic_order": "none"}, "notes_on_the_results": {"notes": ["Within 1.5 eV of the Fermi level the density of states, per eV and atom and averaged over about 0.1 eV, is highest (0.87) at +1.25 eV. Within 1.5 eV of the Fermi level it is lowest (0.25) at −0.65 eV."]}, "run_times": {"this_property": ["Our DFT code, r²SCAN single point with density of states (9 atoms, 324 k-points, 1,936-point k-mesh for the density of states): 46 s on 16 vCPUs (AMD EPYC)."]}}